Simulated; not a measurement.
{"molecule": "GeH3(NMe2)", "what": "The cross section and rate for the ionisation of (dimethylamino)germane by electrons, with its polarisability, in the gas", "formula": "C2H9GeN", "ligands": {"NMe2": "dimethylamido"}, "about": "Each species is calculated as one molecule in vacuum, in its lowest form found. Molecules are chosen to fill series, and some have never been made.", "series": ["The ions of MH3(NMe2), in the gas", "The ions of Ge(NMe2)X3, in the gas", "The ions of GeH3X, in the gas", "The ions of GeHₙ(NMe2), in the gas", "The ions of GeH₄₋ₙ(NMe2)ₙ, in the gas"], "method": {"structure": "The lowest form found of the neutral, a singlet, from starts that the learned potential OrbMol-v2 proposed. It was relaxed in ωB97X-D3(BJ), in PySCF.", "cross_section": "The binary-encounter-Bethe (BEB) model of Kim and Rudd (Phys. Rev. A 50, 3954), a formula with no fitted constant, on the binding and kinetic energies of Hartree–Fock orbitals from PySCF 2.15.1. Those are in def2-TZVP. The level with the largest share (99%) of the orbital that ωB97X-D3(BJ)'s ion lacks is moved to ωB97M-V's vertical ionisation energy, as is any that lies above that, and the others keep Hartree–Fock's energies, which are often too deep. The rates depend strongly on those levels, so they're rougher than the peak. It's the total over all the ions that a collision gives, but leaves out excitation followed by autoionisation. Orbitals of like energies are listed together. Atoms beyond Ne have that basis uncontracted, and SBKJC core potentials, after Huo and Kim (Chem. Phys. Lett. 319, 576). Ionisation from those cores is left out.", "on_G₀W₀'s_levels": "The same sum, on ωB97X-D3(BJ)'s orbitals in that basis, with their binding energies from PySCF's G₀W₀ (density-fitted, by analytic continuation), and with no level moved. Each estimates a band of the photoelectron spectrum, without spin–orbit coupling, though beyond about 20 eV a real band often breaks up into satellites. Levels that DFT puts deeper than 40 eV only keep DFT's energies, and are marked so. A level's make-up is Löwdin's, in the free atoms' orbitals.", "dipole_and_polarisability": "ωB97M-V without its VV10 term, in PySCF, with all electrons in x2c-TZVPPall and diffuse functions. The polarisability is the electronic part alone, from the dipole in small static fields."}, "checks_against_measurements": ["On 13 measured peak cross sections of main-group molecules (etchants, CO2 and halides of Si, Ga, Ge and Sn), BEB on Hartree–Fock's levels is off by a mean of 1.54 Å² (20.6%), and it misses the limits that were set beforehand (20% in values, 50% in their differences, and 85% of those with the right sign). Its mean signed error is -9.8%, and its largest is 3.71 Å². Its differences between related molecules are 38% off, and 10 of the 11 that are clearly not zero have the right sign. On those 13, BEB on G₀W₀'s levels is off by 22.7%, and misses the limits too. On 7 more (alcohols, oxides of nitrogen and C2H2), which are too few to judge, the two are off by 12.5% and 20.6%, or 16.1% and 19.5% with a rough value for SiMe4.", "The rates, and the cross sections away from the peak, aren't checked.", "On 240 measured photoelectron bands up to 20 eV, of 50 small closed-shell molecules with no metal (matched in order), G₀W₀ is off by a mean of 0.24 eV (1.6%) and at most 1.0 eV, which passes the limit of 3% that was set beforehand. On 58 measured first bands of closed shells, many with heavy atoms, G₀W₀ is off by a mean of 0.15 eV (1.3%) and at most 0.5 eV, which passes the limit of 3% that was set beforehand. Radicals' aren't checked.", "On 16 measured polarisabilities (of hydrides, halides, three metallocenes and OsO4), ωB97M-V is off by a mean of 0.31 Å³ (3.6%), which passes the limit of 6% that was set beforehand, as do its trends. It had no case like this one, so this counts as unchecked."], "vertical_ionisation_energy_eV": {"ωB97M-V": 8.34, "PBE0-D3(BJ)": 8.18, "r²SCAN-D4": 8.09, "B2GP-PLYP-D3(BJ)": 8.33, "CCSD(T)": 8.41}, "Hartree–Fock_orbitals_[binding_eV,kinetic_eV,electrons]": [[9.6, 40.1, 2, "moved to the ionisation energy"], [12.4, 26.4, 2], [12.7, 15.5, 2], [13.0, 23.2, 2], [13.9, 33.7, 2], [14.7, 27.2, 2], [16.3, 32.9, 2], [16.5, 23.8, 2], [16.8, 26.1, 2], [19.8, 19.2, 2], [23.0, 33.9, 2], [25.8, 36.7, 2], [32.3, 45.7, 2], [306.1, 436.0, 4], [422.8, 601.9, 2]], "BEB_cross_section_Å²": {"10 eV": 0.297, "12 eV": 0.646, "15 eV": 1.79, "20 eV": 4.49, "30 eV": 8.55, "50 eV": 11.7, "70 eV": 12.3, "100 eV": 11.8, "200 eV": 9.19, "500 eV": 5.3, "1000 eV": 3.19}, "its_peak": {"eV": 70, "Å²": 12.3}, "BEB_rate_coefficient_for_Maxwellian_electrons_m³_per_s": {"kT = 2 eV": {"value": 4e-16, "with_the_methods'_highest_and_lowest_ionisation_energies": [3.8e-16, 4.6e-16]}, "kT = 3 eV": {"value": 2.8e-15, "with_the_methods'_highest_and_lowest_ionisation_energies": [2.7e-15, 3e-15]}, "kT = 5 eV": {"value": 1.7e-14, "with_the_methods'_highest_and_lowest_ionisation_energies": [1.7e-14, 1.8e-14]}, "kT = 10 eV": {"value": 8.6e-14, "with_the_methods'_highest_and_lowest_ionisation_energies": [8.6e-14, 8.8e-14]}}, "on_G₀W₀'s_levels": {"G₀W₀_levels_[binding_eV,kinetic_eV,electrons,make-up]": [[8.7, 41.3, 2, "68% N 2p, 25% H 1s"], [11.9, 29.6, 2, "35% H 1s, 26% N 2p"], [12.3, 16.2, 2, "57% H 1s, 35% Ge 4p"], [12.4, 20.7, 2, "45% H 1s, 31% Ge 4p"], [13.2, 33.9, 2, "51% C 2p, 33% H 1s"], [13.9, 27.8, 2, "59% C 2p, 38% H 1s"], [15.3, 33.7, 2, "46% C 2p, 27% N 2p"], [15.5, 25.4, 4, "45% C 2p, 28% H 1s"], [18.3, 22.3, 2, "36% H 1s, 29% Ge 4s"], [20.6, 31.6, 2, "29% H 1s, 21% C 2s"], [22.9, 37.9, 2, "48% C 2s, 31% H 1s"], [27.6, 46.3, 2, "44% N 2s, 24% C 2s"], [280.1, 435.5, 4, "99% C 1s", "DFT's"], [391.7, 601.4, 2, "100% N 1s", "DFT's"]], "BEB_cross_section_Å²": {"10 eV": 0.215, "12 eV": 0.548, "15 eV": 1.98, "20 eV": 5.07, "30 eV": 9.46, "50 eV": 12.7, "70 eV": 13.3, "100 eV": 12.7, "200 eV": 9.82, "500 eV": 5.64, "1000 eV": 3.39}, "its_peak": {"eV": 69, "Å²": 13.3}, "BEB_rate_coefficient_for_Maxwellian_electrons_m³_per_s": {"kT = 2 eV": 3.8e-16, "kT = 3 eV": 2.9e-15, "kT = 5 eV": 1.8e-14, "kT = 10 eV": 9.5e-14}, "agreement": "Its first level, at 8.65 eV, is 4% above ωB97M-V's vertical ionisation energy. Its peak is 8% above that on Hartree–Fock's levels, and its rate at kT = 3 eV is 4% above theirs."}, "in_ωB97M-V": {"dipole_moment_D": 0.49, "mean_polarisability_Å³": 10.2}, "atoms_in_ωB97X-D3(BJ)_Å": "Ge 0.000 0.000 0.000; H 1.163 0.103 0.998; H -0.149 1.281 -0.835; H 0.254 -1.197 -0.951; C -2.782 -0.162 0.211; N -1.546 -0.206 0.973; C -1.536 -1.275 1.955; H -3.640 -0.006 0.890; H -2.978 -1.092 -0.364; H -2.764 0.680 -0.499; H -0.598 -1.255 2.533; H -1.641 -2.286 1.507; H -2.369 -1.142 2.669", "run_times": ["ωB97X-D3(BJ) relaxations of a neutral species, with its vibrations, and its single points in four functionals and with spin–orbit coupling, and its ions at that structure, its Hartree–Fock orbitals and its dipole in small fields, in PySCF (13 atoms): 421 s on 4 vCPUs (AMD EPYC).", "ωB97X-D3(BJ) single points of a neutral and its cation, with the neutral's Hartree–Fock orbitals and G0W0 levels, in PySCF (13 atoms): 41 s on 4 vCPUs (Intel Xeon)."]}